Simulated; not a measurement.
{"formula": "La2MgIn8", "space_group": "P4/mmm", "property": "relaxed structure and formation energy", "method": {"name": "r²SCAN", "program": "dft", "known_error": "On alloys and other crystals with few anions or none in our tests, it missed measured formation enthalpies by 0.05 eV per atom and volumes by 1.5% on average. Its competing phases and elements may have used any of our builds. Put on one zero, their energies agreed within 0.13 meV per atom in nine of ten, but about one magnetic run in fifty ended in another state."}, "notes": ["A learned potential took the relaxation's first steps, and DFT finished it. No distortion of lower symmetry was looked for, except any that an order of spins or orbitals brings, so the crystal may be unstable against one.", "The hull is built from a list of measured and predicted phases of these elements, in the same method. Most of those were relaxed by a learned potential and then loosely by DFT, which in a few left the potential's cell as it was.", "The states at the Fermi level are averaged over about 0.1 eV.", "A label such as In1 counts that element's sites, in the structure's order.", "The formation energy is relative to double hcp La, hcp Mg and tetragonal In.", "Our list of phases has no other structure of this formula, so none was compared."], "structure": {"cell": {"a": 4.893, "c": 12.397}, "sites": [["La", "2g", 0, 0, 0.3113], ["Mg", "1a", 0, 0, 0], ["In", "2e", 0, 0.5, 0.5], ["In", "2h", 0.5, 0.5, 0.3111], ["In", "4i", 0, 0.5, 0.1289]], "relaxed_in": "r²SCAN", "before_relaxation": {"source": "a calculated one from the Alexandria database", "space_group": "P4/mmm", "cell": {"a": 4.934, "c": 12.368}, "sites": [["La", "2g", 0, 0, 0.3093], ["Mg", "1a", 0, 0, 0], ["In", "2e", 0, 0.5, 0.5], ["In", "2h", 0.5, 0.5, 0.3087], ["In", "4i", 0, 0.5, 0.1289]]}}, "values": {"formation_energy_eV_per_atom": -0.439, "energy_above_hull_meV_per_atom": 25, "cohesive_energy_eV_per_atom": 3.05, "band_gap_eV": 0.0, "states_at_fermi_level_per_eV_per_atom": 0.42, "unenhanced_sommerfeld_coefficient_mJ_per_K2_per_mol_of_atoms": 0.99, "density_g_per_cm3": 6.83, "volume_Å3_per_atom": 26.98, "magnetic_order": "none", "dimensions_of_bonding": 3, "is_polar": false, "nearest_neighbours_Å": {"Mg–In": 2.92, "In–In": 3.2, "La–In": 3.33}, "neighbours": {"La": "12 In (4 at 3.33, 4 at 3.38 and 4 at 3.46 Å)", "Mg": "8 In at 2.92 Å [cube]", "In1": "4 La at 3.38 Å and 8 In (4 at 3.39 and 4 at 3.46 Å) [cuboctahedron]", "In2": "8 In (4 at 3.33 and 4 at 3.39 Å) and 4 La at 3.46 Å [cuboctahedron]", "In3": "2 Mg at 2.92 Å, 7 In (1 at 3.20, 2 at 3.33 and 4 at 3.46 Å) and 2 La at 3.33 Å"}, "shortest_distances_of_other_pairs_Å": {"La–Mg": 3.86}, "lowest_mixture_of_other_formulas": [{"formula": "LaIn3", "space_group": "P6_3/mmc", "share_of_atoms": 0.727, "formation_energy_eV_per_atom": -0.598, "structure_is_by_analogy": true}, {"formula": "Mg2In5", "space_group": "P4/mbm", "share_of_atoms": 0.182, "formation_energy_eV_per_atom": -0.096, "structure_is_by_analogy": true}, {"formula": "Mg3In4", "space_group": "Cmmm", "share_of_atoms": 0.091, "formation_energy_eV_per_atom": -0.123, "structure_is_by_analogy": true}], "energy_above_that_mixture_meV_per_atom": 25}, "notes_on_the_results": {"notes": ["The relaxed crystal is itself among the listed phases, one from Alexandria.", "No moments survive from a start with parallel spins."]}, "run_times": {"relaxation_and_ground_state": ["The learned potential PET-MAD, first guess at the structure, which DFT may not use (11 atoms): 11 s on 4 vCPUs (Intel Xeon).", "r²SCAN single point, 4 runs (11 atoms): from 7 s (100 k-points, light settings) to 17 s (32 k-points, spin-polarised) on 4 vCPUs (Intel Xeon), summing to 48 s.", "r²SCAN relaxation, 2 runs (11 atoms, 5 steps): 25 s (128 k-points) and 25 s (294 k-points) on 4 vCPUs.", "r²SCAN single point with band energies (11 atoms, 144 k-points, bands at 102 k-points): 59 s on 4 vCPUs (AMD EPYC 7R13).", "Together these used 11 vCPU-minutes."]}}